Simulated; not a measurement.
{"material": "amorphous Sb₁₃Te₄₉Se₃₈", "family": "selector and phase-change alloys", "design": {"base": "Te", "second": "Se", "second_percent": 38, "third": "Sb", "third_percent": 13, "fourth": null, "fourth_percent": 0}, "nominal_atomic_percent": {"Sb": 13.0, "Se": 38.0, "Te": 49.0}, "method": "One cell of this glass. A learned potential (a NEP) made a melt of about 100 atoms at 1400 K. The DFT code then cooled it on r²SCAN+rVV10's own forces, from 1200 to 300 K at 14 K/ps under 0.3 GPa, at Γ, with large-core PAW datasets, a cutoff of 300 eV, a smearing of 0.15 eV, steps of 10 fs and a loose convergence of the electrons. It then relaxed the atoms and the volume at 0 K, with its usual datasets. One cell's values scatter about the glass's. The load was chosen to bring six trial glasses near their measured densities when a learned potential cooled them. So fast a quench leaves more disorder than a real glass has, and the composition may really crystallise or unmix. The DFT code calculated the cells in r²SCAN+rVV10 at Γ, without spin. A cell counts as relaxed if no force is over 0.15 eV/Å. A learned potential proposes how the ions follow a strain or a field, and directions in which it slides are pinned. That can leave one cell's modulus a fifth too high. The moduli are Voigt's averages, an upper bound. Neighbours are counted within 0.4 Å of the sum of their covalent radii but not across four-membered rings, and their means are over the atoms. The mean bond length averages each kind of bond's median. The formation energy is from the elements' crystals, in the same build and at the same cutoff but on their own k-meshes, with no correction. The electrons' responses are plain r²SCAN's. ε∞ and the Born charges are by perturbation theory, on a shifted 2×2×2 mesh. The spectrum is the DFT code's, of independent electrons on a 2×2×2 mesh, with the empty bands raised by HSE06's shift. Tauc's line is fitted where α is 100,000 to 400,000 per cm. The index is at 1550 nm, from that spectrum alone. The index leaves out the defects' absorption, below the Tauc gap or under 0.25 eV in r²SCAN. From that cut up to the foot of the range of Tauc's fit, or to 0.2 eV above the cut if that is higher, ε₂ is capped by a curve of Tauc's form, (1 − cut/E)², which is scaled to meet the spectrum there, so that ε₂ falls to zero with no step. That shape is a choice. The cut, and the share of ε₂ that the cap keeps, are the whole glass's. A nearly gapless cell's index can be a fifth from the others'. In plain r²SCAN this cell's gap is 0.51 eV at Γ, but 0.32 eV on the spectrum's mesh, so a gap at Γ overstates its band gap.", "check_against_measurements": "None of these values has been checked against measurements.", "atoms_in_the_cell": {"Sb": 12, "Se": 37, "Te": 48}, "density_g_per_cm3": 5.252, "youngs_modulus_gpa": null, "mean_coordination": 2.186, "mean_bond_length_angstrom": 2.662, "formation_energy_ev_per_atom": 0.012, "static_dielectric_constant": 20.324, "refractive_index": 3.538, "tauc_gap_ev": 1.122, "bulk_modulus_gpa": null, "shear_modulus_gpa": null, "electronic_dielectric_constant": 12.542, "hse06_gap_between_levels_at_gamma_ev": 0.822, "failures": [], "structure_relaxed_by_dft": {"cubic_cell_side_angstrom": 14.922, "positions_angstrom": {"Sb": [[4.717, 14.034, 7.947], [0.735, 1.29, 9.211], [13.474, 11.705, 9.652], [7.333, 6.211, 12.346], [14.903, 13.571, 3.065], [7.614, 0.307, 5.391], [6.12, 13.455, 14.175], [13.661, 10.716, 13.839], [12.161, 10.596, 2.676], [7.206, 6.368, 6.091], [11.061, 14.277, 8.514], [5.866, 4.792, 0.409]], "Se": [[13.026, 12.936, 7.39], [0.006, 3.597, 7.005], [6.543, 0.974, 7.688], [3.44, 14.356, 5.693], [6.192, 8.704, 6.396], [12.08, 13.7, 11.047], [8.061, 4.319, 14.085], [5.165, 6.73, 13.757], [14.328, 8.193, 13.675], [9.735, 10.659, 3.673], [2.283, 4.697, 3.712], [5.152, 0.858, 2.951], [1.631, 2.79, 2.365], [11.372, 10.524, 0.179], [9.635, 0.996, 13.387], [0.171, 11.19, 1.012], [4.789, 4.303, 11.268], [8.628, 8.223, 13.469], [11.985, 1.732, 7.951], [14.847, 0.672, 4.851], [11.274, 10.38, 8.98], [3.295, 8.626, 4.66], [4.529, 2.687, 14.349], [14.519, 0.173, 0.999], [3.285, 1.76, 8.732], [3.052, 10.937, 5.235], [10.364, 13.758, 13.851], [0.946, 2.766, 11.383], [8.478, 12.1, 7.365], [12.386, 13.122, 3.373], [12.092, 7.167, 11.209], [12.911, 6.09, 5.301], [7.993, 3.641, 9.174], [9.366, 6.898, 4.674], [5.908, 5.573, 3.996], [3.987, 13.54, 12.681], [9.731, 13.762, 6.05]], "Te": [[13.172, 3.807, 2.51], [7.25, 1.029, 12.176], [7.634, 11.842, 12.115], [1.213, 13.596, 10.421], [0.237, 7.349, 4.706], [11.111, 7.134, 1.298], [1.908, 9.958, 10.872], [4.205, 13.617, 1.883], [7.776, 8.998, 8.4], [13.355, 3.5, 11.276], [10.345, 5.333, 10.918], [10.164, 9.086, 5.644], [6.04, 10.677, 0.142], [10.553, 4.511, 2.095], [11.641, 1.714, 5.433], [6.116, 11.686, 2.74], [5.613, 3.368, 5.244], [0.054, 5.376, 8.699], [2.292, 7.235, 11.077], [5.612, 4.714, 8.914], [12.628, 6.928, 7.65], [2.434, 7.061, 1.054], [4.081, 1.777, 11.223], [2.151, 12.037, 14.325], [6.123, 12.079, 6.345], [8.49, 7.88, 1.053], [0.992, 14.036, 6.551], [4.991, 10.849, 11.318], [14.32, 9.899, 5.331], [7.694, 13.999, 10.302], [14.288, 14.3, 12.331], [2.935, 10.658, 7.795], [10.7, 9.339, 11.231], [1.807, 14.817, 14.616], [9.923, 5.105, 8.189], [7.01, 1.609, 1.348], [2.798, 3.619, 5.934], [3.816, 9.17, 2.148], [9.062, 2.759, 5.239], [9.296, 0.453, 2.474], [5.856, 8.388, 10.312], [2.006, 3.496, 14.877], [9.048, 13.031, 1.087], [0.274, 9.698, 7.972], [13.85, 4.53, 14.844], [2.709, 6.478, 8.479], [14.655, 7.588, 1.22], [12.59, 2.342, 13.618]]}}, "notes_on_the_results": {"why_null": "Values of youngs_modulus_gpa, bulk_modulus_gpa and shear_modulus_gpa that aren't known to be sound are left out."}, "run_times": ["melt and quench on a learned NEP in LAMMPS, and an anneal on PET-MAD-S 1.6, of which only 4 hot melts are used here, 6 runs (97 to 103 atoms): 679 to 1,114 s each on 4 vCPUs (AMD EPYC, Intel Xeon).", "r²SCAN+rVV10 dynamics in the DFT code, for one of a quench's four stages, 16 runs (97 to 103 atoms): 183 to 313 s each on one H100.", "r²SCAN+rVV10 relaxation, 4 runs (97 to 103 atoms): 122 to 639 s each on 8 vCPUs (AMD EPYC).", "r²SCAN optical spectrum and HSE06 levels in the DFT code, 4 runs (97 to 103 atoms): 123 to 235 s each on 16 vCPUs (AMD EPYC).", "r²SCAN+rVV10 elastic constants in the DFT code, with the ions' moves proposed by the learned potential PET-MAD-S 1.6, 4 runs (97 to 103 atoms): 244 to 605 s each on 16 vCPUs (AMD EPYC, Intel Xeon).", "r²SCAN response to a field in the DFT code, 3 runs (97 to 103 atoms): 24 to 33 s each on one H100.", "r²SCAN+rVV10 force constants in the DFT code, along moves proposed by the learned potential PET-MAD-S 1.6, 3 runs (97 to 103 atoms): 136 to 209 s each on 16 vCPUs (AMD EPYC)."]}